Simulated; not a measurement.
{"subject": "A step of wet etching: the Si–O bond of Si(OSiH₃)₂(CH₃)–OSiH₃, attacked in water by water, helped by H₂SO₄, with 3 further water molecules", "context": "The cluster is a free molecule that stands for one site of a low-k organosilicate, with no lattice to hold it. The etchant is met in hot sulfuric acid. Clusters and etchants are crossed systematically, so this needn't be a workable etch, and one step's rate isn't a film's etch rate.", "cluster_smiles": "C[Si:1](O[SiH3])(O[SiH3])[O:2][SiH3]", "etchant_smiles": "[OH2:3].OS(O)(=O)=O", "numbered_atoms": "1 is the centre, 2 leaves it, and 3 or an atom like it attacks. Protons on N, O, S and halogens are free to move, so the names are of the starting forms.", "total_charge": 0, "method": {"search": "A learned potential (OrbMol-v2), with a correction for the solvent that we fitted to DFT, searched at random for the complexes, intermediates and saddles, with protons passing directly or by way of the other molecules. It kept only paths on which the named etchant breaks the named bond, though a water may bind the centre too, and which leave the cluster's other bonds whole. So an attack by another of the molecules, on another bond or on a capping group may be faster. Most of that search ran on a quicker network that we taught to copy the potential, which then refined the lowest. All structures are closed shells, so no path by way of radicals, or of the solid's own electrons and holes, was searched.", "structures_and_vibrations": "B3LYP-D4 in PySCF, in a C-PCM continuum of water with SMD's radii (but at least 2 Å for metals), then converged the lowest candidates, followed each saddle downhill to both its ends by relaxations in short steps, and gave the vibrations, by differences of its forces. Its basis is def2-SVP on H to F, and def2-TZVP on heavier atoms without the main groups' f functions, with diffuse functions on N, chalcogens and halogens. Every structure, vibration and energy here is from DFT or beyond. ", "energies": "Final energies are single points by PySCF, in the def2-TZVPD basis with density fitting, in SMD's continuum of water at 25 °C, with SMD18's radii for Br and I and at least 2 Å for each metal. Elements past Kr have def2's scalar-relativistic core potentials, and there is no other relativity, no spin–orbit coupling and no counterpoise correction. The second continuum is C-PCM, with 1.2 times the van der Waals radii (1.32 Å for H, and at least 2.4 Å for metals) and no surface tensions. The values in a vacuum are on the same structures. There most ions with two or more negative charges don't bind their last electrons, which only the basis holds in. CCSD(T) is a composite estimate of its basis limit in a vacuum, with ωB97M-V's solvation energy added: Hartree–Fock in quadruple zeta, MP2's correlation extrapolated from triple and quadruple zeta (both by PySCF), and Psi4's DLPNO-CCSD(T) less its local MP2 in triple zeta, with its normal cut-offs, but for a tight one on pairs and looser ones on triples. The bases are jun-cc-pV(n+d)Z for H, B to F and Al to Cl, cc-pwCVnZ for the d block, and aug-cc-pwCVnZ less its highest diffuse shell for the heavier p block, with core potentials from Cu on. The d block's outer cores and the heavier p block's d shells are correlated, and other cores are frozen. On 14 small reactions of ours, the local approximation was 0.014 eV (0.6% of their mean size) from canonical CCSD(T) on average, and at most 0.04 eV (3%), and bound every complex a little too weakly.", "charges_and_bond_orders": "Charges, Wiberg's bond orders (both in intrinsic atomic orbitals) and frontier levels are ωB97M-V's in SMD. Atoms are numbered by their lines in that point's own structure, and angles are in degrees.", "free_energies": "A free energy adds to each method's energy the zero-point and thermal terms of a rigid rotor and harmonic oscillator, with Grimme's free-rotor entropy for soft modes, at 1 mol/L. Each state is the lowest arrangement that was found for it, with no symmetry number or entropy of conformers, so values are for one bond. Changes of conformer and of hydrogen bonds, the moves of protons away from an intermediate's centre or within the reactants' and products' complexes, and a metal's uptake of water are all taken to be fast.", "barriers_and_rates": "The barrier is the largest rise in free energy along the path, from the separate reactants, their complex, or any intermediate that is reached before that rise's top. B3LYP-D4, with estimated thermal terms, judges which minima off the path are so reached. But where such a minimum seemed deep enough to raise the barrier, and its way in lay within about 30 kJ/mol of that top, ωB97M-V at 25 °C settles it for all methods. Every method's barrier is along the path that is lowest by ωB97M-V, which needn't be its own lowest. Rates are Eyring's, with no tunnelling or recrossing. The continuum is that of pure water at 25 °C at every temperature, which is a rough stand-in for a hot or concentrated bath, and its own entropy is counted in the energy. Bringing molecules together costs a gas's entropy here, so a barrier from the separate reactants probably grows too fast with temperature, by roughly 15 kJ/mol in 100 K, and these rates give no reliable activation energy."}, "known_errors": "These calculations missed their check against measurements, in every method. On 31 measured rates of molecules in water, ωB97M-V's barriers are 13 kJ/mol (17%) off on average, which is over a hundredfold in rate. It orders 49 of 53 clearly different pairs of molecules' rates rightly, but its differences are about as far off as the measured ones are large. Against 19 etch rates of Si, Ge and their compounds, each taken as one site's barrier, it's 27 kJ/mol (30%) off, and orders only 16 of 21 clear pairs rightly, so it doesn't predict selectivities. Its 22 activation energies are 30 kJ/mol (51%) too low on average. No molecule tested an oxidation, fluoride's attack on Si, or any bond of Si or Ge but Si–O, and nothing tested HfO₂, ZrO₂, a low-k film or any III–V compound but AlN. For Si–O bonds, ωB97M-V's barriers are 13 kJ/mol (19%) too high on average for four methylsiloxanes with H₃O⁺ and OH⁻, but 30 (30%) too low against six etch rates of silica. Water's own path also runs in such a bath, so a barrier above water's doesn't mean that this etchant slows the step. In our own tests, three new searches in place of the one, with an earlier and less thorough way of following them up, moved 102 barriers by 4 kJ/mol (6%) on average, 13 of them by over 10, and by at most 26. Converging and vibrating the structures again in a triple-zeta basis on every atom moved 21 smaller cases' barriers by 1.2 kJ/mol (1.4%) on average, and by at most 4. The forces leave out the grid's response. Adding it, on a finer grid, moved 34 structures' free energies by 0.3 kJ/mol on average (0.4% of a typical barrier), and by at most 3.", "separate_reactants": {"about": "The zero of every level is the cluster alone at 1 mol/L, and the etchant together with its waters at 1 mol/L, each in the continuum. That leaves out the coming together of HSO₄⁻ and H₃O⁺ from a dilute bath, whose free energy is +13 kJ/mol by ωB97M-V at 1 mol/L, from three waters round each.", "cluster": {"centre": "Si2", "centre's_charge": 1.84, "centre's_neighbours": [{"atoms": "Si2–O7", "group": "O(Si), which leaves", "length_ang": 1.637, "bond_order": 0.72, "charge": -1.01, "hydrogen_bonds_accepted": 0}, {"atoms": "Si2–C1", "group": "CH₃", "length_ang": 1.834, "bond_order": 0.82, "charge": -0.93, "angle_from_the_leaving_atom": 111}, {"atoms": "Si2–O3", "group": "O(Si)", "length_ang": 1.637, "bond_order": 0.72, "charge": -1.01, "hydrogen_bonds_accepted": 0, "angle_from_the_leaving_atom": 108}, {"atoms": "Si2–O5", "group": "O(Si)", "length_ang": 1.637, "bond_order": 0.72, "charge": -1.01, "hydrogen_bonds_accepted": 0, "angle_from_the_leaving_atom": 108}], "highest_filled_eV": -10.901, "lowest_empty_eV": 0.839}, "etchant_with_its_waters": {"molecules": "HSO₄⁻ + H₃O⁺ + 3 H₂O", "highest_filled_eV": -10.392}}, "mechanism": "associative: the centre takes a new group, and the bond breaks afterwards", "lowest_path_found": [{"point": "the reactants' complex", "molecules": "Si₄CH₁₂O₃ + HSO₄⁻ + H₃O⁺ + 3 H₂O", "free_energy_at_25_C_kJ_per_mol": {"ωB97M-V": 27.0, "PBE0-D3(BJ)": 28.0, "r²SCAN-D4": 27.3, "LC-ωPBE-D3(BJ)": 25.9, "ωB97M-V in C-PCM": 22.5}, "energy_without_thermal_terms_by_ωB97M-V_kJ_per_mol": -39.6, "centre": "Si2", "centre's_charge": 1.83, "centre's_neighbours": [{"atoms": "Si2–O7", "group": "O(Si), which leaves", "length_ang": 1.624, "bond_order": 0.75, "charge": -1.0, "hydrogen_bonds_accepted": 0}, {"atoms": "Si2–C1", "group": "CH₃", "length_ang": 1.836, "bond_order": 0.81, "charge": -0.93, "angle_from_the_leaving_atom": 111}, {"atoms": "Si2–O3", "group": "O(Si)", "length_ang": 1.662, "bond_order": 0.67, "charge": -0.99, "hydrogen_bonds_accepted": 1, "angle_from_the_leaving_atom": 106}, {"atoms": "Si2–O5", "group": "O(Si)", "length_ang": 1.626, "bond_order": 0.74, "charge": -1.0, "hydrogen_bonds_accepted": 0, "angle_from_the_leaving_atom": 111}]}, {"point": "saddle 1", "what": "Between the two ends of its descents, Si2–O9 forms, H36 moves from O16 to O7 and H38 moves from O17 to O16.", "unstable_mode_per_cm": "511i", "that_mode_mostly_changes": ["O16–H36", "O7–H36"], "free_energy_at_25_C_kJ_per_mol": {"ωB97M-V": 81.7, "PBE0-D3(BJ)": 84.0, "r²SCAN-D4": 81.3, "LC-ωPBE-D3(BJ)": 76.6, "ωB97M-V in C-PCM": 83.4}, "energy_without_thermal_terms_by_ωB97M-V_kJ_per_mol": 19.0, "note": "By ωB97M-V, with the thermal terms, it lies under a neighbouring minimum, and so is no barrier from that side.", "centre": "Si2", "centre's_charge": 1.76, "centre's_neighbours": [{"atoms": "Si2–O7", "group": "OH(Si), which leaves", "length_ang": 1.86, "bond_order": 0.43, "charge": -0.89, "hydrogen_bonds_accepted": 0}, {"atoms": "Si2–C1", "group": "CH₃", "length_ang": 1.852, "bond_order": 0.83, "charge": -0.9, "angle_from_the_leaving_atom": 93}, {"atoms": "Si2–O3", "group": "O(Si)", "length_ang": 1.674, "bond_order": 0.68, "charge": -0.98, "hydrogen_bonds_accepted": 1, "angle_from_the_leaving_atom": 91}, {"atoms": "Si2–O5", "group": "O(Si)", "length_ang": 1.646, "bond_order": 0.71, "charge": -1.0, "hydrogen_bonds_accepted": 0, "angle_from_the_leaving_atom": 88}, {"atoms": "Si2–O9", "group": "OH₂", "length_ang": 1.936, "bond_order": 0.39, "charge": -0.7, "hydrogen_bonds_accepted": 0, "angle_from_the_leaving_atom": 175}], "other_changing_bonds": [{"atoms": "O7–H36", "length_ang": 1.185, "bond_order": 0.43}, {"atoms": "O16–H36", "length_ang": 1.233, "bond_order": 0.4}, {"atoms": "O17–H38", "length_ang": 1.587, "bond_order": 0.16}]}, {"point": "intermediate 1", "what": "an adduct", "molecules": "Si₄CH₁₅O₄⁺ + HSO₄⁻ + 3 H₂O", "free_energy_at_25_C_kJ_per_mol": {"ωB97M-V": 83.0, "PBE0-D3(BJ)": 88.9, "r²SCAN-D4": 87.8, "LC-ωPBE-D3(BJ)": 80.8, "ωB97M-V in C-PCM": 83.1}, "energy_without_thermal_terms_by_ωB97M-V_kJ_per_mol": 15.2, "centre": "Si2", "centre's_charge": 1.77, "centre's_neighbours": [{"atoms": "Si2–O7", "group": "OH(Si), which leaves", "length_ang": 2.006, "bond_order": 0.32, "charge": -0.84, "hydrogen_bonds_accepted": 0}, {"atoms": "Si2–C1", "group": "CH₃", "length_ang": 1.849, "bond_order": 0.84, "charge": -0.9, "angle_from_the_leaving_atom": 88}, {"atoms": "Si2–O3", "group": "O(Si)", "length_ang": 1.638, "bond_order": 0.72, "charge": -1.0, "hydrogen_bonds_accepted": 0, "angle_from_the_leaving_atom": 85}, {"atoms": "Si2–O5", "group": "O(Si)", "length_ang": 1.667, "bond_order": 0.69, "charge": -0.98, "hydrogen_bonds_accepted": 1, "angle_from_the_leaving_atom": 86}, {"atoms": "Si2–O9", "group": "OH₂", "length_ang": 1.837, "bond_order": 0.47, "charge": -0.71, "hydrogen_bonds_accepted": 0, "angle_from_the_leaving_atom": 177}]}, {"point": "saddle 2", "what": "Between the two ends of its descents, Si2–O7 breaks and H30 moves from O9 to O16.", "unstable_mode_per_cm": "76i", "that_mode_mostly_changes": ["Si2–O7"], "free_energy_at_25_C_kJ_per_mol": {"ωB97M-V": 83.4, "PBE0-D3(BJ)": 90.8, "r²SCAN-D4": 88.8, "LC-ωPBE-D3(BJ)": 82.8, "ωB97M-V in C-PCM": 80.4}, "energy_without_thermal_terms_by_ωB97M-V_kJ_per_mol": 19.2, "centre": "Si2", "centre's_charge": 1.78, "centre's_neighbours": [{"atoms": "Si2–O7", "group": "OH(Si), which leaves", "length_ang": 2.25, "bond_order": 0.2, "charge": -0.86, "hydrogen_bonds_accepted": 0}, {"atoms": "Si2–C1", "group": "CH₃", "length_ang": 1.842, "bond_order": 0.85, "charge": -0.9, "angle_from_the_leaving_atom": 84}, {"atoms": "Si2–O3", "group": "O(Si)", "length_ang": 1.623, "bond_order": 0.74, "charge": -0.99, "hydrogen_bonds_accepted": 0, "angle_from_the_leaving_atom": 82}, {"atoms": "Si2–O5", "group": "O(Si)", "length_ang": 1.656, "bond_order": 0.7, "charge": -0.98, "hydrogen_bonds_accepted": 1, "angle_from_the_leaving_atom": 82}, {"atoms": "Si2–O9", "group": "OH₂", "length_ang": 1.781, "bond_order": 0.52, "charge": -0.72, "hydrogen_bonds_accepted": 0, "angle_from_the_leaving_atom": 177}], "other_changing_bonds": [{"atoms": "O9–H30", "length_ang": 1.041, "bond_order": 0.62}, {"atoms": "O16–H30", "length_ang": 1.492, "bond_order": 0.21}]}, {"point": "the products' complex", "molecules": "Si₃CH₁₀O₃ + HSO₄⁻ + SiH₄O + H₃O⁺ + 2 H₂O", "free_energy_at_25_C_kJ_per_mol": {"ωB97M-V": 40.3, "PBE0-D3(BJ)": 36.6, "r²SCAN-D4": 36.8, "LC-ωPBE-D3(BJ)": 38.6, "ωB97M-V in C-PCM": 36.9}, "energy_without_thermal_terms_by_ωB97M-V_kJ_per_mol": -26.0, "centre": "Si2", "centre's_charge": 1.83, "centre's_neighbours": [{"atoms": "Si2–O7", "group": "OH(Si), which leaves", "length_ang": 3.689, "bond_order": 0, "charge": -0.87, "hydrogen_bonds_accepted": 1}, {"atoms": "Si2–C1", "group": "CH₃", "length_ang": 1.836, "bond_order": 0.82, "charge": -0.93}, {"atoms": "Si2–O3", "group": "O(Si)", "length_ang": 1.652, "bond_order": 0.7, "charge": -1.0, "hydrogen_bonds_accepted": 1}, {"atoms": "Si2–O5", "group": "O(Si)", "length_ang": 1.629, "bond_order": 0.74, "charge": -1.0, "hydrogen_bonds_accepted": 0}, {"atoms": "Si2–O17", "group": "OH", "length_ang": 1.648, "bond_order": 0.73, "charge": -0.88, "hydrogen_bonds_accepted": 1}]}], "barrier": {"at_25_C_kJ_per_mol": {"ωB97M-V": 83.4, "PBE0-D3(BJ)": 90.8, "r²SCAN-D4": 88.8, "LC-ωPBE-D3(BJ)": 82.8, "ωB97M-V in C-PCM": 83.4}, "range_over_the_methods_kJ_per_mol": 8.0, "that_range_as_percent_of_ωB97M-V's_barrier": 10, "by_ωB97M-V_it_runs": "from the separate reactants to saddle 2", "its_parts_by_ωB97M-V_kJ_per_mol": {"energy_in_a_vacuum": -13.7, "the_continuum": 32.9, "zero_point_energy": 5.6, "thermal_enthalpy": 0.3, "minus_T_times_entropy": 58.3}, "the_same_rise_by_the_structures'_B3LYP-D4_kJ_per_mol": 85.3}, "rates": [{"celsius": 25, "barrier_by_ωB97M-V_kJ_per_mol": 83.4, "log10_of_the_rate_per_second_with_1_mol_per_L_of_etchant_with_its_parts_together": {"ωB97M-V": -1.8, "PBE0-D3(BJ)": -3.1, "r²SCAN-D4": -2.8, "LC-ωPBE-D3(BJ)": -1.7, "ωB97M-V in C-PCM": -1.8}}, {"celsius": 80, "barrier_by_ωB97M-V_kJ_per_mol": 94.0, "log10_of_the_rate_per_second_with_1_mol_per_L_of_etchant_with_its_parts_together": {"ωB97M-V": -1.0, "PBE0-D3(BJ)": -2.1, "r²SCAN-D4": -1.8, "LC-ωPBE-D3(BJ)": -1.0, "ωB97M-V in C-PCM": -1.1}}, {"celsius": 160, "barrier_by_ωB97M-V_kJ_per_mol": 109.2, "log10_of_the_rate_per_second_with_1_mol_per_L_of_etchant_with_its_parts_together": {"ωB97M-V": -0.2, "PBE0-D3(BJ)": -1.1, "r²SCAN-D4": -0.9, "LC-ωPBE-D3(BJ)": -0.1, "ωB97M-V in C-PCM": -0.4}}], "another_path": {"mechanism": "associative: the centre takes a new group, and the bond breaks afterwards", "points": ["the reactants' complex", {"point": "saddle 3", "what": "Between the two ends of its descents, Si2–O9 forms.", "unstable_mode_per_cm": "80i", "that_mode_mostly_changes": ["Si2–O9"], "free_energy_at_25_C_kJ_per_mol": {"ωB97M-V": 92.0, "PBE0-D3(BJ)": 100.7, "r²SCAN-D4": 97.8, "LC-ωPBE-D3(BJ)": 93.7, "ωB97M-V in C-PCM": 94.2}, "energy_without_thermal_terms_by_ωB97M-V_kJ_per_mol": 24.5, "centre": "Si2", "centre's_charge": 1.77, "centre's_neighbours": [{"atoms": "Si2–O7", "group": "O(Si), which leaves", "length_ang": 1.74, "bond_order": 0.56, "charge": -0.98, "hydrogen_bonds_accepted": 1}, {"atoms": "Si2–C1", "group": "CH₃", "length_ang": 1.846, "bond_order": 0.84, "charge": -0.9, "angle_from_the_leaving_atom": 99}, {"atoms": "Si2–O3", "group": "O(Si)", "length_ang": 1.633, "bond_order": 0.73, "charge": -0.99, "hydrogen_bonds_accepted": 0, "angle_from_the_leaving_atom": 97}, {"atoms": "Si2–O5", "group": "O(Si)", "length_ang": 1.671, "bond_order": 0.68, "charge": -0.98, "hydrogen_bonds_accepted": 1, "angle_from_the_leaving_atom": 94}, {"atoms": "Si2–O9", "group": "OH₂", "length_ang": 2.272, "bond_order": 0.22, "charge": -0.74, "hydrogen_bonds_accepted": 0, "angle_from_the_leaving_atom": 176}], "other_imaginary_modes_counted_as_real_per_cm": ["72i"]}, {"point": "intermediate 2", "what": "an adduct", "molecules": "Si₄CH₁₄O₄ + HSO₄⁻ + H₃O⁺ + 2 H₂O", "free_energy_at_25_C_kJ_per_mol": {"ωB97M-V": 87.6, "PBE0-D3(BJ)": 92.4, "r²SCAN-D4": 89.3, "LC-ωPBE-D3(BJ)": 85.3, "ωB97M-V in C-PCM": 91.1}, "energy_without_thermal_terms_by_ωB97M-V_kJ_per_mol": 20.5, "centre": "Si2", "centre's_charge": 1.75, "centre's_neighbours": [{"atoms": "Si2–O7", "group": "O(Si), which leaves", "length_ang": 1.801, "bond_order": 0.49, "charge": -0.96, "hydrogen_bonds_accepted": 1}, {"atoms": "Si2–C1", "group": "CH₃", "length_ang": 1.857, "bond_order": 0.82, "charge": -0.9, "angle_from_the_leaving_atom": 93}, {"atoms": "Si2–O3", "group": "O(Si)", "length_ang": 1.647, "bond_order": 0.71, "charge": -1.0, "hydrogen_bonds_accepted": 0, "angle_from_the_leaving_atom": 92}, {"atoms": "Si2–O5", "group": "O(Si)", "length_ang": 1.685, "bond_order": 0.66, "charge": -0.98, "hydrogen_bonds_accepted": 1, "angle_from_the_leaving_atom": 91}, {"atoms": "Si2–O9", "group": "OH₂", "length_ang": 1.98, "bond_order": 0.36, "charge": -0.71, "hydrogen_bonds_accepted": 0, "angle_from_the_leaving_atom": 176}]}, {"point": "saddle 4", "what": "Between the two ends of its descents, H39 moves from O17 to O7.", "unstable_mode_per_cm": "396i", "that_mode_mostly_changes": ["O7–H39", "O17–H39"], "free_energy_at_25_C_kJ_per_mol": {"ωB97M-V": 87.6, "PBE0-D3(BJ)": 91.7, "r²SCAN-D4": 87.7, "LC-ωPBE-D3(BJ)": 84.5, "ωB97M-V in C-PCM": 87.4}, "energy_without_thermal_terms_by_ωB97M-V_kJ_per_mol": 23.8, "note": "By ωB97M-V, with the thermal terms, it lies under a neighbouring minimum, and so is no barrier from that side.", "centre": "Si2", "centre's_charge": 1.76, "centre's_neighbours": [{"atoms": "Si2–O7", "group": "O(Si), which leaves", "length_ang": 1.843, "bond_order": 0.45, "charge": -0.92, "hydrogen_bonds_accepted": 1}, {"atoms": "Si2–C1", "group": "CH₃", "length_ang": 1.855, "bond_order": 0.82, "charge": -0.9, "angle_from_the_leaving_atom": 92}, {"atoms": "Si2–O3", "group": "O(Si)", "length_ang": 1.646, "bond_order": 0.71, "charge": -1.0, "hydrogen_bonds_accepted": 0, "angle_from_the_leaving_atom": 90}, {"atoms": "Si2–O5", "group": "O(Si)", "length_ang": 1.681, "bond_order": 0.67, "charge": -0.98, "hydrogen_bonds_accepted": 1, "angle_from_the_leaving_atom": 90}, {"atoms": "Si2–O9", "group": "OH₂", "length_ang": 1.931, "bond_order": 0.4, "charge": -0.71, "hydrogen_bonds_accepted": 0, "angle_from_the_leaving_atom": 176}], "other_changing_bonds": [{"atoms": "O7–H39", "length_ang": 1.267, "bond_order": 0.36}, {"atoms": "O17–H39", "length_ang": 1.159, "bond_order": 0.47}]}, "intermediate 1", "saddle 2", "the products' complex"], "barrier_at_25_C_kJ_per_mol": {"ωB97M-V": 92.0, "PBE0-D3(BJ)": 100.7, "r²SCAN-D4": 97.8, "LC-ωPBE-D3(BJ)": 93.7, "ωB97M-V in C-PCM": 94.2}}, "net_reaction": {"about": "That bond's reaction with the neutral reagent, between separate molecules in the continuum with no explicit water, each at 1 mol/L but for water, which is pure. Against eight measured equilibria, ωB97M-V's net reactions are 28 kJ/mol (109%) too favourable for the four in which HF replaces a borate's OH, and 6 (47%) off on average for the rest.", "smiles": "C[Si](O[SiH3])(O[SiH3])O[SiH3] + O >> C[Si](O)(O[SiH3])O[SiH3] + O[SiH3]", "free_energy_at_25_C_kJ_per_mol": {"ωB97M-V": 5.2, "PBE0-D3(BJ)": 6.6, "r²SCAN-D4": 4.5, "LC-ωPBE-D3(BJ)": 8.6, "CCSD(T)": 7.1, "ωB97M-V in C-PCM": 5.9}, "energy_without_thermal_terms_by_ωB97M-V_kJ_per_mol": 21.3}, "other_saddles_or_held_points": {"about": "These are the structures' own B3LYP-D4 energies, with no thermal terms, above the reactants' complex. None is on the paths above.", "list": [{"between": ["the reactants' complex", "an adduct"], "is_a_saddle": true, "energy_kJ_per_mol": 86.0, "changing_bonds_ang": ["Si–O 2.18", "O–H 1.19", "O–H 1.23"]}]}, "starts_in_the_search": 9685, "series": ["Si(OSiH₃)₂R–OSiH₃, in which what changes is the group R on the centre", "Si–OSiH₃, with OSiH₃ or CH₃ on the centre, in which what changes is the number of CH₃ groups on the centre", "Si(OSiH₃)₂(CH₃)–OSiH₃ with each etchant"], "structures_ang": {"the separate cluster": ["C -0.436 2.514 -1.015", "Si -0.142 0.832 -0.345", "O -1.552 0.116 0.077", "Si -2.288 -0.923 1.121", "O 0.814 0.897 0.982", "Si 1.932 0.108 1.898", "O 0.594 -0.116 -1.459", "Si 0.783 -1.652 -2.021", "H 0.515 2.979 -1.320", "H -0.908 3.155 -0.255", "H -1.099 2.469 -1.893", "H -1.984 -0.538 2.520", "H -1.806 -2.304 0.877", "H -3.748 -0.852 0.884", "H 2.375 1.025 2.972", "H 1.325 -1.108 2.493", "H 3.090 -0.284 1.059", "H -0.543 -2.267 -2.273", "H 1.557 -1.586 -3.281", "H 1.519 -2.465 -1.022"], "the reactants' complex": ["C -1.231 -3.932 2.207", "Si -0.718 -2.501 1.177", "O -1.824 -1.267 1.311", "Si -2.430 -0.312 2.537", "O 0.728 -1.942 1.666", "Si 1.899 -0.786 1.717", "O -0.681 -2.894 -0.398", "Si 0.138 -2.932 -1.827", "O 0.103 3.917 -2.951", "O -2.256 -0.133 -1.095", "S -1.030 0.885 -1.114", "O 0.181 0.085 -0.952", "O -1.243 1.806 0.003", "O -1.151 1.514 -2.423", "O 2.059 3.474 -1.349", "O 0.860 3.322 0.914", "O 2.575 1.022 -1.897", "H -0.502 -4.753 2.116", "H -1.297 -3.646 3.269", "H -2.216 -4.306 1.886", "H -1.347 0.521 3.104", "H -2.992 -1.185 3.593", "H -3.489 0.531 1.947", "H 2.722 -0.832 0.490", "H 1.303 0.556 1.892", "H 2.758 -1.091 2.888", "H -0.572 -2.126 -2.843", "H 1.528 -2.453 -1.654", "H 0.170 -4.345 -2.278", "H -0.459 4.661 -2.685", "H -0.436 3.108 -2.792", "H -2.224 -0.652 -0.248", "H 2.631 0.868 -2.853", "H 1.633 3.431 -0.413", "H 1.297 3.720 -1.993", "H 0.093 2.747 0.679", "H 1.366 2.815 1.570", "H 2.322 2.508 -1.590", "H 1.733 0.596 -1.610"], "saddle 1": ["C -1.890 1.080 -0.297", "Si -0.194 0.425 -0.649", "O 0.563 -0.616 0.422", "Si 2.111 -0.608 1.046", "O 0.633 0.784 -2.025", "Si 0.702 0.606 -3.661", "O 0.629 1.884 0.157", "Si 1.508 3.063 -0.656", "O -0.916 -1.129 -1.553", "O -0.775 -2.765 1.362", "S -2.359 -2.540 1.344", "O -2.883 -3.747 1.945", "O -2.611 -1.321 2.112", "O -2.733 -2.379 -0.069", "O 0.846 -3.020 -2.013", "O -0.038 2.335 2.436", "O -0.832 0.150 3.607", "H -2.706 0.421 -0.619", "H -1.998 1.278 0.779", "H -1.995 2.047 -0.815", "H 2.195 0.266 2.237", "H 2.400 -2.007 1.431", "H 3.063 -0.150 0.010", "H -0.642 0.792 -4.258", "H 1.218 -0.740 -4.006", "H 1.627 1.641 -4.174", "H 2.778 2.515 -1.172", "H 0.706 3.657 -1.746", "H 1.791 4.093 0.372", "H -1.670 -1.579 -1.082", "H -0.239 -1.854 -1.735", "H -0.296 -1.970 0.994", "H -0.093 -0.435 3.835", "H 1.588 -2.687 -2.544", "H 1.249 -3.325 -1.184", "H 0.317 2.106 1.277", "H 0.724 2.660 2.944", "H -0.334 1.472 2.885", "H -1.441 -0.402 3.063"], "intermediate 1": ["C -1.200 0.668 1.620", "Si -0.702 0.197 -0.097", "O -1.809 0.072 -1.298", "Si -2.662 0.898 -2.440", "O 0.802 -0.416 -0.471", "Si 1.292 -1.751 -1.346", "O -1.219 -1.692 0.338", "Si -2.599 -2.487 -0.213", "O -0.186 1.890 -0.591", "O 2.568 -1.084 2.318", "S 2.967 0.318 2.188", "O 3.020 0.632 0.616", "O 1.967 1.233 2.745", "O 4.322 0.588 2.627", "O 1.192 2.043 -2.793", "O 1.090 3.288 1.142", "O 0.197 -2.499 2.294", "H -2.264 0.416 1.752", "H -1.064 1.737 1.831", "H -0.633 0.088 2.361", "H -1.751 1.364 -3.513", "H -3.346 2.062 -1.828", "H -3.661 -0.038 -3.000", "H 1.462 -2.921 -0.459", "H 0.297 -2.045 -2.400", "H 2.591 -1.388 -1.952", "H -2.461 -2.782 -1.652", "H -3.792 -1.655 0.047", "H -2.668 -3.744 0.566", "H 0.288 2.472 0.108", "H 0.356 1.954 -1.446", "H 1.021 -1.954 2.300", "H 2.168 0.348 0.184", "H 0.673 1.687 -3.533", "H 1.987 1.487 -2.756", "H 0.521 3.885 1.651", "H 1.422 2.622 1.791", "H 0.497 -3.413 2.176", "H -0.681 -2.078 1.131"], "saddle 2": ["C -1.255 0.651 1.646", "Si -0.694 0.369 -0.085", "O -1.784 0.250 -1.282", "Si -2.382 0.681 -2.754", "O 0.748 -0.369 -0.430", "Si 1.152 -1.751 -1.280", "O -1.326 -1.755 0.302", "Si -2.749 -2.428 -0.247", "O -0.126 2.017 -0.448", "O 2.446 -1.243 2.354", "S 2.907 0.143 2.281", "O 3.027 0.501 0.721", "O 1.926 1.082 2.832", "O 4.257 0.343 2.770", "O 0.948 2.105 -2.776", "O 1.114 3.250 1.383", "O 0.001 -2.553 2.388", "H -2.325 0.406 1.722", "H -1.112 1.697 1.950", "H -0.712 0.003 2.345", "H -1.608 0.004 -3.820", "H -2.296 2.150 -2.927", "H -3.796 0.248 -2.805", "H 1.294 -2.906 -0.371", "H 0.139 -2.017 -2.322", "H 2.460 -1.457 -1.908", "H -2.668 -2.601 -1.713", "H -3.895 -1.554 0.093", "H -2.909 -3.746 0.413", "H 0.394 2.548 0.282", "H 0.341 2.137 -1.347", "H 0.261 -3.486 2.338", "H 2.172 0.288 0.259", "H 1.914 2.009 -2.761", "H 0.779 2.911 -3.290", "H 1.476 2.532 1.957", "H 1.888 3.725 1.040", "H 0.848 -2.051 2.376", "H -0.856 -2.131 1.117"], "the products' complex": ["C -0.110 3.435 0.347", "Si 0.263 1.763 -0.316", "O 1.343 1.020 0.689", "Si 2.456 -0.212 0.559", "O 0.887 1.775 -1.820", "Si 1.716 2.533 -3.025", "O -0.855 -1.285 -2.067", "Si 0.100 -1.168 -3.429", "O 0.744 1.484 3.420", "O -0.195 -1.615 1.888", "S -1.368 -1.106 2.619", "O -2.036 -0.027 1.882", "O -2.277 -2.162 3.039", "O -0.824 -0.485 3.957", "O -2.926 -3.801 0.747", "O -0.668 -3.065 -0.228", "O -1.071 0.806 -0.456", "H -0.829 3.958 -0.303", "H -0.546 3.359 1.356", "H 0.809 4.039 0.413", "H 3.668 0.320 -0.110", "H 2.792 -0.653 1.928", "H 1.909 -1.326 -0.243", "H 0.755 3.073 -4.015", "H 2.604 1.544 -3.675", "H 2.523 3.640 -2.458", "H -0.164 -2.396 -4.211", "H 1.535 -1.101 -3.071", "H -0.274 0.035 -4.209", "H -0.205 0.314 3.763", "H 1.008 1.412 2.477", "H -2.998 -4.747 0.951", "H -0.392 -2.507 0.571", "H 0.283 2.336 3.488", "H -2.850 -3.352 1.617", "H -0.772 -2.411 -1.008", "H -1.588 -3.437 0.036", "H -0.971 -0.474 -1.493", "H -1.478 0.482 0.391"], "saddle 3": ["C -1.331 0.724 1.512", "Si -0.899 -0.093 -0.087", "O -1.904 0.025 -1.369", "Si -2.550 1.039 -2.493", "O 0.687 -0.435 -0.486", "Si 1.294 -1.692 -1.404", "O -1.288 -1.734 0.338", "Si -2.515 -2.714 -0.206", "O -0.235 1.993 -0.694", "O 2.441 -1.341 2.136", "S 2.828 0.084 2.195", "O 2.831 0.601 0.688", "O 1.837 0.886 2.906", "O 4.193 0.275 2.630", "O 1.487 1.732 -2.821", "O 0.939 3.180 1.486", "O 0.168 -2.449 2.315", "H -2.170 0.179 1.971", "H -1.612 1.778 1.393", "H -0.476 0.670 2.201", "H -1.509 1.486 -3.449", "H -3.180 2.214 -1.847", "H -3.582 0.266 -3.221", "H 1.364 -2.935 -0.603", "H 0.420 -1.902 -2.580", "H 2.650 -1.289 -1.828", "H -2.312 -3.067 -1.630", "H -3.829 -2.050 -0.037", "H -2.465 -3.941 0.623", "H 0.220 2.456 0.054", "H 0.424 1.953 -1.428", "H 1.075 -1.952 2.254", "H 1.973 0.355 0.236", "H 1.820 2.563 -3.194", "H 0.924 1.362 -3.519", "H 1.261 2.430 2.029", "H 1.734 3.695 1.280", "H -0.278 -2.166 3.135", "H -0.437 -2.185 1.516"], "intermediate 2": ["C -1.379 0.630 1.474", "Si -0.754 0.049 -0.176", "O -1.727 0.074 -1.504", "Si -2.526 1.057 -2.551", "O 0.851 -0.364 -0.485", "Si 1.447 -1.638 -1.382", "O -1.149 -1.675 0.167", "Si -2.388 -2.573 -0.475", "O -0.213 1.903 -0.614", "O 2.386 -1.330 2.314", "S 2.760 0.096 2.369", "O 2.929 0.570 0.857", "O 1.695 0.917 2.940", "O 4.068 0.312 2.948", "O 1.370 2.073 -2.756", "O 1.018 3.148 1.381", "O 0.110 -2.499 2.158", "H -2.435 0.326 1.545", "H -1.313 1.712 1.642", "H -0.844 0.114 2.284", "H -1.578 1.692 -3.497", "H -3.271 2.109 -1.818", "H -3.480 0.211 -3.306", "H 1.571 -2.858 -0.555", "H 0.557 -1.896 -2.535", "H 2.785 -1.220 -1.853", "H -2.154 -2.878 -1.905", "H -3.688 -1.880 -0.320", "H -2.418 -3.841 0.293", "H 0.234 2.403 0.133", "H 0.399 1.971 -1.402", "H 0.996 -1.989 2.231", "H 2.107 0.341 0.330", "H 2.238 1.667 -2.603", "H 0.979 1.554 -3.477", "H 1.245 2.430 2.012", "H 0.425 3.738 1.871", "H -0.413 -2.296 2.955", "H -0.439 -2.161 1.308"], "saddle 4": ["C -1.261 0.709 1.553", "Si -0.755 0.083 -0.119", "O -1.819 0.031 -1.375", "Si -2.719 0.961 -2.390", "O 0.807 -0.420 -0.481", "Si 1.340 -1.729 -1.366", "O -1.196 -1.652 0.325", "Si -2.515 -2.505 -0.241", "O -0.221 1.854 -0.673", "O 2.395 -1.188 2.380", "S 2.854 0.205 2.285", "O 2.973 0.534 0.726", "O 1.872 1.146 2.823", "O 4.202 0.397 2.778", "O 1.232 1.709 -2.877", "O 1.134 3.220 1.118", "O 0.095 -2.451 2.216", "H -1.146 1.790 1.690", "H -0.694 0.191 2.340", "H -2.321 0.446 1.697", "H -1.860 1.593 -3.419", "H -3.435 2.014 -1.630", "H -3.700 0.067 -3.046", "H 1.490 -2.921 -0.502", "H 0.385 -2.013 -2.459", "H 2.658 -1.348 -1.920", "H -2.353 -2.853 -1.669", "H -3.766 -1.741 -0.037", "H -2.557 -3.748 0.567", "H 0.277 2.401 0.013", "H 0.342 1.859 -1.503", "H 0.956 -1.931 2.277", "H 2.124 0.294 0.256", "H 1.220 2.497 -3.443", "H 2.169 1.567 -2.669", "H 0.580 3.856 1.597", "H 1.402 2.554 1.791", "H 0.339 -3.383 2.083", "H -0.528 -2.095 1.305"]}, "run_times": ["search by a learned potential (OrbMol-v2) plus a model of solvation (39 atoms): 1,322 s on 32 vCPUs (AMD EPYC).", "convergence of saddles, with the descents to their ends, by B3LYP-D4 in C-PCM water, in PySCF, 8 runs (39 atoms): 912 to 2,559 s each on 16 vCPUs (AMD EPYC).", "relaxation of the lowest candidates by B3LYP-D4 in C-PCM water, in PySCF, 4 runs (39 atoms): 1,236 to 1,551 s each on 16 vCPUs (AMD EPYC, Intel Xeon).", "vibrations by B3LYP-D4 in C-PCM water, in PySCF, 18 runs (39 atoms): 974 to 1,931 s each on 32 vCPUs (AMD EPYC, Intel Xeon).", "def2-TZVPD single points in PySCF, in four functionals in SMD water, and in ωB97M-V also in C-PCM and a vacuum, 10 runs (39 atoms): 837 to 1,306 s each on 16 vCPUs (AMD EPYC, Intel Xeon).", "search by a learned potential (OrbMol-v2) plus a model of solvation, 3 runs (17 to 20 atoms): 240 to 861 s each on 16 vCPUs (AMD EPYC).", "relaxation of the lowest candidates by B3LYP-D4 in C-PCM water, in PySCF, 3 runs (17 to 20 atoms): 146 to 231 s each on 8 vCPUs (AMD EPYC).", "vibrations by B3LYP-D4 in C-PCM water, in PySCF, 3 runs (17 to 20 atoms): 178 to 328 s each on 16 vCPUs (AMD EPYC).", "search by a learned potential (OrbMol-v2) plus a model of solvation, 2 runs (3 to 6 atoms): 10 to 18 s each on 4 vCPUs (AMD EPYC).", "relaxation of the lowest candidates by B3LYP-D4 in C-PCM water, in PySCF, 2 runs (3 to 6 atoms): 17 s each on 4 vCPUs (AMD EPYC).", "vibrations by B3LYP-D4 in C-PCM water, in PySCF, 2 runs (3 to 6 atoms): 7 to 21 s each on 4 vCPUs (AMD EPYC).", "def2-TZVPD single points in PySCF, in four functionals in SMD water, and in ωB97M-V also in C-PCM and a vacuum, 5 runs (3 to 20 atoms): 18 to 340 s each on 4 vCPUs (AMD EPYC)."]}